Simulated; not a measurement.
{"formula": "MgRh2O4", "space_group": "Fd-3m", "property": "phonon spectrum", "method": {"name": "harmonic phonons by finite displacements in r²SCAN", "program": "The DFT code for the forces and phonopy 4.13 for the interpolation, with our own scripts for the force constants and sums", "known_error": "In our tests of r²SCAN on insulators without moments, the highest optical frequency at Γ, without any longitudinal shift, was typically 1.3% from the measured one (91 crystals) and the entropy at 298 K 1.2% (62), with nine in ten within about 6 and 4%, but one soft polar mode was 30% too low."}, "notes": ["The force constants are from frozen waves at 3 distinct wavevectors, on a superlattice that is at least 12 Å across.", "The LO–TO splitting is from Born charges and ε∞ found by perturbation theory with r²SCAN.", "The optical frequencies at Γ are without the shift of the longitudinal modes.", "The sums over the modes are given whether or not the crystal survives to each temperature, and leave out anharmonicity and thermal expansion.", "An instability between the calculated wavevectors could be missed, as could a weak one to a uniform strain.", "The Debye temperature is that of a Debye spectrum with the same mean frequency, and can lie far from the usual one, which rests on the sound waves.", "The dispersion's lines are in the reciprocal axes of the conventional cell, and run from Γ up to the wave that doubles the primitive cell. A point with * is interpolated, which is least sure for the lowest branches, and can make a real mode imaginary. At ζ = 0 the longitudinal modes have their shift for that direction.", "The remaining notes are on the crystal's structure and ground state.", "In our tests on compounds of Rh, Ir, Pd, Pt or Au with oxygen or a halogen, the gap in r²SCAN was typically 30 to 50% narrower than HSE06's, which may itself be too wide."], "caution": "The crystal's structure or ground state is in some doubt; see the notes after the results.", "values": {"has_imaginary_modes": false, "highest_frequency_cm-1": 645, "optical_frequencies_at_gamma_cm-1": [178, 178, 178, 244, 244, 244, 287, 287, 289, 289, 289, 346, 346, 346, 384, 446, 446, 457, 457, 457, 468, 468, 468, 473, 473, 514, 514, 514, 522, 522, 522, 562, 562, 562, 568, 568, 568, 586, 622], "highest_longitudinal_frequency_at_gamma_cm-1": 645, "frequencies_at_zone_boundary_cm-1": {"L": [93, 93, 144, 144, 158, 180, 234, 234, 238, 248, 248, 271, 301, 301, 309, 343, 343, 361, 433, 441, 441, 454, 454, 481, 481, 492, 492, 498, 513, 513, 525, 525, 541, 544, 565, 565, 570, 570, 573, 593, 627, 628], "X": [124, 124, 139, 139, 198, 198, 207, 207, 228, 228, 272, 272, 300, 300, 323, 323, 346, 346, 429, 429, 452, 452, 460, 460, 496, 496, 499, 499, 500, 500, 534, 534, 543, 543, 554, 554, 575, 575, 594, 594, 609, 609]}, "dispersion_cm-1": {"(ζ, 0, 0)": {"ζ = 0": [0, 0, 0, 178, 178, 178, 244, 244, 248, 287, 287, 289, 289, 289, 346, 346, 351, 384, 446, 446, 457, 457, 457, 468, 468, 468, 473, 473, 514, 514, 522, 522, 522, 555, 562, 562, 562, 568, 568, 586, 622, 645], "ζ = 1/2*": [68, 68, 116, 165, 165, 191, 234, 237, 237, 263, 269, 271, 271, 322, 332, 345, 345, 358, 435, 438, 448, 451, 451, 471, 484, 487, 487, 491, 509, 509, 529, 533, 533, 545, 559, 559, 572, 572, 572, 588, 620, 635], "ζ = 1": [124, 124, 139, 139, 198, 198, 207, 207, 228, 228, 272, 272, 300, 300, 323, 323, 346, 346, 429, 429, 452, 452, 460, 460, 496, 496, 499, 499, 500, 500, 534, 534, 543, 543, 554, 554, 575, 575, 594, 594, 609, 609]}, "(ζ, ζ, 0)": {"ζ = 0": [0, 0, 0, 178, 178, 178, 244, 244, 248, 287, 287, 289, 289, 289, 346, 346, 351, 384, 446, 446, 457, 457, 457, 468, 468, 468, 473, 473, 514, 514, 522, 522, 522, 555, 562, 562, 562, 568, 568, 586, 622, 645], "ζ = 1/2*": [85, 95, 149, 149, 173, 191, 200, 230, 233, 254, 259, 280, 294, 320, 322, 329, 332, 358, 432, 442, 446, 454, 456, 471, 474, 485, 499, 506, 508, 512, 529, 532, 540, 549, 561, 563, 563, 568, 578, 595, 619, 626], "ζ = 1": [124, 124, 139, 139, 198, 198, 207, 207, 228, 228, 272, 272, 300, 300, 323, 323, 346, 346, 429, 429, 452, 452, 460, 460, 496, 496, 499, 499, 500, 500, 534, 534, 543, 543, 554, 554, 575, 575, 594, 594, 609, 609]}, "(ζ, ζ, ζ)": {"ζ = 0": [0, 0, 0, 178, 178, 178, 244, 244, 248, 287, 287, 289, 289, 289, 346, 346, 351, 384, 446, 446, 457, 457, 457, 468, 468, 468, 473, 473, 514, 514, 522, 522, 522, 555, 562, 562, 562, 568, 568, 586, 622, 645], "ζ = 1/4*": [48, 48, 111, 169, 174, 174, 237, 237, 255, 256, 256, 274, 305, 305, 332, 343, 343, 372, 441, 441, 441, 455, 455, 475, 475, 484, 484, 487, 512, 512, 527, 527, 531, 553, 563, 563, 569, 569, 569, 586, 623, 639], "ζ = 1/2": [93, 93, 144, 144, 158, 180, 234, 234, 238, 248, 248, 271, 301, 301, 309, 343, 343, 361, 433, 441, 441, 454, 454, 481, 481, 492, 492, 498, 513, 513, 525, 525, 541, 544, 565, 565, 570, 570, 573, 593, 627, 628]}}, "density_of_states": {"bin_width_cm-1": 40, "percent_of_modes": [0, 1, 3, 5, 6, 6, 8, 6, 8, 1, 3, 13, 12, 12, 12, 5, 0]}, "mean_frequency_cm-1": 399, "mean_frequency_by_element_cm-1": {"Mg": 326, "Rh": 260, "O": 487}, "debye_temperature_of_the_mean_frequency_K": 765, "widest_gap_cm-1": 45, "branch_groups": [{"branches": 18, "range_cm-1": [0, 384], "kinetic_energy_percent": {"Rh": 56, "Mg": 29, "O": 15}}, {"branches": 24, "range_cm-1": [429, 645], "kinetic_energy_percent": {"O": 89}}], "zero_point_energy_meV_per_atom": 74.2, "vibrational_free_energy_meV_per_atom": {"50 K": 74, "100 K": 73, "200 K": 67, "298 K": 55, "600 K": -17, "1000 K": -168}, "vibrational_entropy_J_per_K_mol_atoms": {"50 K": 0.6, "100 K": 2.7, "200 K": 8.9, "298 K": 15.2, "600 K": 29.8, "1000 K": 41.9}, "isochoric_heat_capacity_J_per_K_mol_atoms": {"50 K": 1.4, "100 K": 5.2, "200 K": 13.3, "298 K": 18.1, "600 K": 22.9, "1000 K": 24.2}, "isochoric_specific_heat_at_298_K_J_per_g_K": 0.432, "mean_on_site_force_constant_N_per_m": {"Mg": 168, "Rh": 511, "O": 236}, "rms_displacement_along_one_axis_at_298_K_Å": {"Mg": 0.073, "Rh": 0.055, "O": 0.071}, "rms_displacement_along_one_axis_at_0_K_Å": {"Mg": 0.049, "Rh": 0.029, "O": 0.05}}, "structure": {"origin_choice": 2, "cell": {"a": 8.548}, "sites": [["Mg", "8a", 0.125, 0.125, 0.125], ["Rh", "16d", 0.5, 0.5, 0.5], ["O", "32e", 0.26, 0.26, 0.26]], "relaxed_in": "r²SCAN", "starting_structure": "a measured one from the Crystallography Open Database"}, "ground_state": {"method": "r²SCAN", "program": "dft", "energy_above_hull_meV_per_atom": 0, "magnetic_order": "none"}, "notes_on_the_results": {"notes": ["The zone's boundary is listed only where a wave doubles the cell. The softest mode there has 73% of its kinetic energy on Rh and 23% on O, and moves the atoms mostly across the wavevector.", "The remaining notes are on the crystal's structure and ground state.", "Learned potentials relaxed some other structures of this formula and put them higher, and DFT didn't calculate them, so one may still be lower."]}, "run_times": {"this_property": ["r²SCAN single point (14 atoms, 6×6×6 k-mesh): 9 s on 4 vCPUs (AMD EPYC).", "r²SCAN single point, 14 runs: from 15 s (14 atoms, 6×6×6 k-mesh) to 50 s (28 atoms, 108 k-points) on 16 vCPUs, summing to 7.1 min.", "r²SCAN DFPT permittivity and Born charges with their ground state (14 atoms, 5×5×5 k-mesh, further k-points of its own for the field's response): 14 s on 16 vCPUs (AMD EPYC).", "phonopy, phonon spectrum and thermal properties from given force constants (14 atoms): 3 s on 4 vCPUs (AMD EPYC).", "phonopy, phonon density of states from given force constants (14 atoms): 2 s on 4 vCPUs (AMD EPYC).", "phonopy, phonon dispersion from given force constants (14 atoms): 2 s on 4 vCPUs (AMD EPYC).", "Together these used 2.0 vCPU-hours."]}}